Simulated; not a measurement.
{"conductor": "CoSi2 (fluorite)", "grain_boundary": "asymmetric 61.9° boundary (1 -5 5)/(-7 -1 1) (Σ17)", "guest": "O", "series": ["One O atom in each repeat of the asymmetric 61.9° boundary (1 -5 5)/(-7 -1 1) (Σ17) of CoSi2 (fluorite)"], "method_of_the_energies": "Plane-wave PAW DFT in our DFT code, at 0 K, without vibrations or spin–orbit coupling. The periodic cell has 236 atoms, and two boundaries about 15 Å apart, which an inversion makes alike. r²SCAN relaxed its atoms (to 0.015 eV/Å, on a coarser mesh, and without the program's test for saddles) and its third vector. The energies are single points on a mesh of 20 k-points in the whole zone, in a single layer along the normal, with a Gaussian smearing of 0.15 eV extrapolated to none, and with the search for lower electronic states on. Those in PBEsol and RPBE are on r²SCAN's structures, scaled evenly to each method's own bulk volume. The plane waves fade out smoothly around 540 eV in r²SCAN, 510 eV in PBEsol and 510 eV in RPBE. The segregation energy is the cost of moving the guest to the boundary from the perfect crystal, so a negative one favours the boundary. In the perfect crystal the guest is taken as an added atom, and has the lowest of 3 forms that r²SCAN relaxed, in holes that a learned potential proposed, or from starts based on forms that our separate searches had found in other cells. That cell is fixed, and has 144 sites and 80 k-points. Any of the host's formula units that are gained or lost count at the bulk's energy. The clean boundary has the same cutoffs and k-points.", "method_of_the_resistance": "Landauer transmission at zero bias between two semi-infinite perfect crystals, from plane-wave PAW DFT in our DFT code, in r²SCAN, PBEsol and LAK (the meta-GGA of Lebeda, Aschebrock and Kümmel), all on one structure. The junction's potential comes from a slab of 358 atoms, with about 15 Å or more of each crystal, k-points that span 38 Å or more, a Gaussian smearing of 0.1 eV and no search for lower electronic states. Each crystal's potential comes from a bulk run of its own. The plane waves fade out smoothly around 540 eV in r²SCAN, 510 eV in PBEsol and 570 eV in LAK. The conductance per area, G, is averaged over the electrons' energies at 300 K, with the atoms at rest, and is summed over 58 inequivalent k-points in r²SCAN, on a fixed mesh of 14×8. With G₁ and G₂ the perfect crystals' ballistic conductances, the specific resistance is 1/G − (1/G₁ + 1/G₂)/2, a formula that takes the arriving electrons' directions to be randomised. 1 fΩ m² is 10⁻¹⁵ Ω m². The junction is one boundary of the periodic cell, cut midway to the next on each side, and not relaxed again. The program's second, refined self-consistent run was left out.", "structure_found_by": "The clean boundary is the lowest that r²SCAN relaxed after a search on learned potentials. The learned potential PET-MAD relaxed one O atom in each of 222 of the boundary's holes, which gave 77 unlike sites that lie within 4 Å of its plane and beside a disturbed atom. This series takes that potential's three lowest, and others spread evenly over its ranks. This one was number 70 from the lowest, and r²SCAN relaxed it, with no annealing. The guests repeat with the cell.", "tests": "For three lone O and C atoms at such boundaries in Ru and Cu, finer meshes at the boundary changed the segregation energy by at most 0.025 eV (2.5%). A finer sum over k-points, with 15 Å of each crystal in place of 11, changed the added resistance by at most 3% of itself. Thicker grains weren't tested with a guest. Without one, grains about 1.7 times as thick changed the resistance by 7% in MoSi2, by 4% in Cu and by under 2% in seven other conductors. On 15 ordered grain boundaries in 11 conductors, 25 Å of each crystal in the slab changed the resistance by at most 0.5%. As a second code, SIESTA with TBtrans repeated 21 of our smaller general boundaries and faults in PBEsol, on the same structures and by the same formula. Of those, 9 had guests, and all were drawn at random. Our DFT code's whole resistance differed from SIESTA's by a median 0.9%, and by at most 19%.", "lab_check": "We found no usable measurement of what a known amount of an impurity adds to a boundary's resistance. On elemental metals' clean boundaries this method missed its lab check, as in earlier studies, since real polycrystals resisted up to several times as much. These energies haven't been compared with measurements.", "geometry": {"chosen": "At random, from the boundaries with unlike planes on the two sides that fit a small periodic cell, are turned by over 15° and lie over 10° from a symmetric one, leaving out those near Σ3 to Σ11. It stands for a general boundary, but isn't a draw from a real film's.", "lower grain": {"plane": "(1 -5 5)", "along_x": "[0 -1 -1]"}, "upper grain": {"plane": "(-7 -1 1)", "along_x": "[0 -1 -1]"}, "disorientation_deg": 61.9, "that_smallest_equivalent_rotation's_axis_from_the_boundary's_normal_deg": 37, "sigma": 17, "largest_strain_of_either_grain_in_the_plane_percent": 0.0, "r²SCAN_lattice_constants_A": [5.316, 5.316, 5.316]}, "doubts": ["Some of these results are doubtful; see the notes after them."], "guests_per_nm2": 0.99, "segregation_energy_eV": {"r²SCAN": 0.8, "PBEsol": 0.82, "RPBE": 0.64}, "resistance": {"r²SCAN": {"specific_resistance_fOhm_m2": 3.11, "conductance_per_fOhm_m2": 0.2288, "perfect_crystal's_ballistic_conductance_per_fOhm_m2": {"lower grain": 0.8, "upper grain": 0.792}, "percent_of_channels_reflected": {"lower grain": 71.4, "upper grain": 71.1}, "percent_that_must_reflect_for_want_of_a_channel_at_the_same_wavevector_of_this_cell": {"lower grain": 6.0, "upper grain": 5.0}, "change_in_the_resistance_on_every_other_k_point_percent": 0.6}, "PBEsol": {"specific_resistance_fOhm_m2": 2.91, "conductance_per_fOhm_m2": 0.2408, "perfect_crystal's_ballistic_conductance_per_fOhm_m2": {"lower grain": 0.806, "upper grain": 0.801}, "percent_of_channels_reflected": {"lower grain": 70.1, "upper grain": 69.9}, "percent_that_must_reflect_for_want_of_a_channel_at_the_same_wavevector_of_this_cell": {"lower grain": 6.0, "upper grain": 5.0}, "change_in_the_resistance_on_every_other_k_point_percent": 0.7}, "LAK": {"specific_resistance_fOhm_m2": 3.34, "conductance_per_fOhm_m2": 0.2172, "perfect_crystal's_ballistic_conductance_per_fOhm_m2": {"lower grain": 0.796, "upper grain": 0.784}, "percent_of_channels_reflected": {"lower grain": 72.7, "upper grain": 72.3}, "percent_that_must_reflect_for_want_of_a_channel_at_the_same_wavevector_of_this_cell": {"lower grain": 6.0, "upper grain": 5.0}, "change_in_the_resistance_on_every_other_k_point_percent": 0.0}}, "its_range_across_methods_as_percent_of_their_mean": 13.8, "resistivity_that_one_such_boundary_across_a_line_every_10_nm_would_add_uOhm_cm": {"r²SCAN": 31.1, "PBEsol": 29.1, "LAK": 33.4}, "the_clean_boundary": {"r²SCAN_energy_J_m2": 1.13, "specific_resistance_fOhm_m2": {"r²SCAN": 2.97, "PBEsol": 2.86, "LAK": 3.09}}, "added_resistance": {"fOhm_m2": {"r²SCAN": 0.15, "PBEsol": 0.05, "LAK": 0.25}, "as_percent_of_the_clean": {"r²SCAN": 5.0, "PBEsol": 1.7, "LAK": 8.1}, "agreement": "Every method has the resistance rise.", "fOhm_m2_on_every_other_k_point": {"r²SCAN": 0.11, "PBEsol": 0.02, "LAK": 0.21}}, "the_boundary": {"about": "In r²SCAN, against the perfect crystal with as many atoms. An atom is disturbed if its dozen or so nearest neighbours lie, as a root mean square, over 0.23 Å from their places on either side, where one of the wrong element counts as missing. Those counts, the distances and the holes are of the host's atoms alone. A guest's neighbours reach to 1.25 times its shortest bond to another element, allowing for the atoms' sizes.", "guests": [{"height_over_the_boundary's_plane_A": -2.3, "neighbours_A": [["Si", 1.66], ["Si", 1.68], ["Co", 1.85]], "Voronoi_volume_A3": 11.2}], "the_guest_in_the_bulk": {"sort": "an added atom, 1.0 Å from a site of Co, which leaves 1 Co over 1 Å from any site", "neighbours_A": [["Si", 1.73], ["Si", 1.73]], "Voronoi_volume_A3": 12.9}, "farthest_that_a_host_atom_moved_A": 0.44, "with_the_guests": {"repeat's_area_A2": 100.9, "excess_volume_A3_per_A2": 0.24, "disturbed_atoms_per_nm2": 70.4, "thickness_of_their_layer_A": 9.2, "change_in_pairs_within_2.48_A_per_nm2": {"Si–Si": 11.9, "Si–Co": -17.8, "Co–Co": 0.0}, "shortest_distances_A": {"Si–Si": {"here": 2.3, "in_the_bulk": 2.66}, "Si–Co": {"here": 2.15, "in_the_bulk": 2.3}, "Co–Co": {"here": 2.58, "in_the_bulk": 3.76}}, "roomiest_hole's_distance_to_its_atoms_A": {"here": 2.31, "in_the_bulk": 2.3}}, "clean": {"repeat's_area_A2": 100.9, "excess_volume_A3_per_A2": 0.18, "disturbed_atoms_per_nm2": 66.4, "thickness_of_their_layer_A": 9.1, "change_in_pairs_within_2.48_A_per_nm2": {"Si–Si": 5.9, "Si–Co": -12.9, "Co–Co": 0.0}, "shortest_distances_A": {"Si–Si": {"here": 2.29, "in_the_bulk": 2.66}, "Si–Co": {"here": 2.17, "in_the_bulk": 2.3}, "Co–Co": {"here": 2.54, "in_the_bulk": 3.76}}, "roomiest_hole's_distance_to_its_atoms_A": {"here": 2.3, "in_the_bulk": 2.3}}}, "structure": {"repeat_in_the_plane_A": [[7.5173, 0.0, 0.0], [1.8793, 13.4211, 0.0]], "lower_crystal": {"fills_the_heights_below_A": 0.0, "vectors_A": [[-3.7586, 0.0, 0.0], [-1.8793, -13.4211, 0.0], [0.0, 5.2632, 0.7443]], "atoms_A": [["Co", 7.517, 10.79, -0.372], ["Si", 5.638, 12.105, -0.186], ["Si", 1.879, 14.737, 0.186]]}, "atoms_between_A": [["Si", 3.753, 1.311, 0.242], ["Si", 7.506, 1.3, 0.256], ["Co", 1.874, 2.672, 0.456], ["Co", 5.631, 2.665, 0.497], ["Si", 7.502, 4.03, 0.713], ["Si", 3.759, 3.994, 0.761], ["Si", 7.525, 6.635, 0.919], ["Si", 3.771, 6.589, 0.976], ["Co", 5.638, 7.939, 0.98], ["Co", 1.904, 7.934, 1.015], ["Si", 3.774, 9.241, 1.219], ["Si", 7.53, 9.23, 1.234], ["Si", 3.786, 11.729, 1.633], ["Si", 7.5, 11.739, 1.651], ["Co", 1.901, 12.972, 1.861], ["Co", 5.628, 13.074, 1.911], ["Si", 5.698, 0.924, 2.017], ["Si", 1.815, 1.003, 2.017], ["Si", 1.805, 3.781, 2.44], ["Si", 5.712, 3.851, 2.477], ["Co", 7.554, 5.324, 2.807], ["Si", 5.638, 6.553, 2.822], ["Si", 1.918, 6.556, 2.839], ["Si", 5.652, 9.049, 2.873], ["Co", 3.78, 5.16, 2.888], ["Si", 1.898, 9.044, 2.896], ["Co", 3.789, 10.153, 3.505], ["Co", 7.528, 10.161, 3.51], ["Si", 1.908, 11.472, 3.584], ["Si", 5.666, 11.54, 3.591], ["Si", 3.339, 0.572, 3.915], ["Si", 7.49, 0.429, 3.945], ["O", 4.204, 2.003, 4.058], ["Co", 6.051, 2.043, 4.077], ["Co", 1.481, 2.038, 4.106], ["Si", 3.392, 3.44, 4.223], ["Si", 7.488, 3.633, 4.223], ["Si", 7.533, 6.798, 4.563], ["Si", 3.756, 6.74, 4.574], ["Co", 5.617, 8.042, 4.814], ["Co", 1.909, 8.061, 4.844], ["Si", 3.778, 11.366, 5.42], ["Si", 7.514, 11.385, 5.421], ["Co", 3.758, 4.885, 5.787], ["Co", 5.623, 12.69, 5.807], ["Si", 5.727, 0.538, 5.832], ["Si", 5.674, 3.674, 5.846], ["Co", 7.519, 5.018, 5.881], ["Si", 1.803, 0.635, 5.901], ["Co", 1.908, 12.535, 5.909], ["Si", 1.777, 3.628, 5.938], ["Si", 7.514, 8.986, 6.078], ["Si", 3.775, 8.978, 6.082], ["Si", 5.621, 6.21, 6.225], ["Si", 1.903, 6.213, 6.258], ["Si", 5.641, 10.615, 6.942], ["Si", 1.9, 10.556, 6.965], ["Co", 5.639, 8.428, 7.365], ["Co", 1.89, 8.389, 7.413], ["Si", 3.779, 0.704, 7.623], ["Si", 7.474, 0.661, 7.66], ["Si", 5.652, 2.442, 7.786], ["Si", 1.875, 2.463, 7.92], ["Si", 3.728, 4.56, 8.03], ["Si", 7.51, 4.543, 8.059], ["Co", 5.647, 12.112, 8.51], ["Co", 1.876, 12.079, 8.53], ["Si", 5.639, 6.466, 8.623], ["Si", 1.886, 6.354, 8.666], ["Si", 7.521, 8.173, 8.852], ["Si", 3.764, 8.182, 8.864], ["Co", 3.791, 2.451, 9.075], ["Co", 7.486, 2.431, 9.098], ["Si", 5.643, 9.94, 9.323], ["Si", 1.882, 9.928, 9.347], ["Co", 5.635, 4.225, 9.522], ["Si", 3.765, 11.826, 9.739], ["Si", 7.516, 11.821, 9.75], ["Co", 3.797, 6.03, 9.844], ["Co", 7.491, 6.023, 9.845], ["Si", 3.766, 0.276, 10.153], ["Si", 7.511, 0.255, 10.169], ["Si", 1.881, 2.099, 10.486], ["Si", 5.637, 2.01, 10.504], ["Co", 7.52, 9.656, 10.599], ["Co", 3.764, 9.671, 10.602], ["Si", 3.681, 3.94, 10.868], ["Si", 7.598, 3.936, 10.873], ["Si", 1.883, 5.787, 11.215], ["Si", 5.642, 5.858, 11.278], ["Co", 1.885, 0.015, 11.41], ["Co", 7.513, 13.392, 11.446], ["Si", 3.764, 7.606, 11.586], ["Si", 7.518, 7.6, 11.588], ["Si", 5.639, 9.452, 11.943], ["Si", 1.885, 9.449, 11.944], ["Co", 5.639, 3.689, 12.061], ["Co", 1.883, 3.666, 12.156], ["Si", 3.765, 11.287, 12.289], ["Si", 7.522, 11.257, 12.3], ["Si", 1.889, 13.133, 12.722], ["Si", 5.629, 13.135, 12.723], ["Co", 1.884, 7.345, 12.876], ["Co", 5.64, 7.373, 12.916], ["Si", 5.641, 1.581, 13.083], ["Si", 1.885, 1.568, 13.103], ["Si", 7.501, 3.402, 13.44], ["Si", 3.778, 3.403, 13.443], ["Co", 1.891, 11.024, 13.61], ["Co", 5.637, 11.025, 13.612], ["Si", 5.642, 5.245, 13.809], ["Si", 1.887, 5.244, 13.825], ["Si", 7.527, 7.094, 14.203], ["Si", 3.756, 7.093, 14.205], ["Co", 7.51, 1.31, 14.387], ["Co", 3.776, 1.309, 14.392], ["Si", 1.888, 8.924, 14.566], ["Si", 5.642, 8.94, 14.589]], "upper_crystal": {"fills_the_heights_above_A": 14.752, "vectors_A": [[-3.7586, 0.0, 0.0], [1.8794, -13.4211, 0.0], [0.0, 3.6842, 0.7443]], "atoms_A": [["Co", 5.643, 9.98, 18.846], ["Si", 3.764, 10.243, 17.544], ["Si", 0.005, 10.769, 14.939]]}}, "notes_on_the_results": {"doubts": ["Atoms in the middle between the two boundaries lie up to 0.2 Å from the crystal's sites, so the junction is strained where it meets the perfect crystals, and a longer cell may give other values.", "In r²SCAN, PBEsol and LAK: a crystal's potential in the slab strays from its bulk's by over 0.15 eV somewhere, so the slab may be too short."]}, "run_times": ["relaxations of the guest in the boundary's holes, on the learned potential PET-MAD (236 atoms): 1,407 s on 32 vCPUs (Intel Xeon).", "r²SCAN relaxation of the boundary with its guest, in our DFT code (236 atoms): 309 s on 16 vCPUs (Intel Xeon 6975P-C).", "r²SCAN single points of the grains' perfect crystals, in our DFT code (3 atoms): 8 s on one H200.", "r²SCAN relaxation of the clean boundary, in our DFT code (234 atoms): 9 s on one H200.", "relaxations of the guest in the perfect crystal's holes, on the learned potential PET-MAD (145 atoms): 245 s on 32 vCPUs (AMD EPYC).", "r²SCAN relaxation of the guest in the perfect crystal, in our DFT code, 2 runs (145 atoms): 10 to 15 s each on one H200.", "r²SCAN relaxation of the guest in the perfect crystal, in our DFT code (145 atoms): 12 s on one H100.", "r²SCAN single point of the perfect supercell, in our DFT code, 2 runs (144 atoms): 8 to 59 s each on one H200.", "r²SCAN single point of the guest in the perfect crystal, in our DFT code (145 atoms): 60 s on one H200.", "r²SCAN single point of the guest in the perfect crystal, in our DFT code, 2 runs (145 atoms): 66 to 74 s each on one H100.", "PBEsol relaxation of the bulk, in our DFT code (3 atoms): 7 s on 16 vCPUs (AMD EPYC).", "PBEsol single point of the guest in the perfect crystal, in our DFT code (145 atoms): 47 s on one H100.", "PBEsol single point of the perfect supercell, in our DFT code (144 atoms): 26 s on one H200.", "RPBE relaxation of the bulk, in our DFT code (3 atoms): 10 s on 16 vCPUs (AMD EPYC).", "RPBE single point of the guest in the perfect crystal, in our DFT code (145 atoms): 46 s on one H100.", "RPBE single point of the perfect supercell, in our DFT code (144 atoms): 36 s on one H200.", "r²SCAN single point of the bicrystal with its guests, in our DFT code (236 atoms): 829 s on 32 vCPUs (AMD EPYC).", "r²SCAN single points of the grains' perfect crystals, in our DFT code (3 atoms): 17 s on one H100.", "PBEsol single point of the bicrystal with its guests, in our DFT code (236 atoms): 615 s on 32 vCPUs (AMD EPYC 9755).", "PBEsol single points of the grains' perfect crystals, in our DFT code (3 atoms): 12 s on one H100.", "RPBE single point of the bicrystal with its guests, in our DFT code (236 atoms): 692 s on 32 vCPUs (AMD EPYC).", "RPBE single points of the grains' perfect crystals, in our DFT code (3 atoms): 12 s on one H100.", "r²SCAN single point of the bicrystal, in our DFT code (234 atoms): 55 s on one H100.", "PBEsol single point of the bicrystal, in our DFT code (234 atoms): 28 s on one H100.", "RPBE single point of the bicrystal, in our DFT code (234 atoms): 45 s on one H100.", "r²SCAN transmission in our DFT code, 2 runs (357 to 358 atoms): 184 to 192 s each on one H100.", "PBEsol transmission in our DFT code, 2 runs (357 to 358 atoms): 174 to 184 s each on one H100.", "LAK transmission in our DFT code, 2 runs (357 to 358 atoms): 197 to 200 s each on one H100.", "r²SCAN relaxation of the boundary with its guests taken out again, in our DFT code (234 atoms): 388 s on 16 vCPUs (Intel Xeon)."]}